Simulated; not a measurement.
{"formula": "BaAs2O6", "space_group": "P6_3/mcm", "property": "band gap", "method": {"name": "HSE06, without phonons or spin–orbit coupling, but for the values that name the coupling", "program": "dft", "known_error": "In our tests on crystals other than halides to which it gave 4 to 6 eV, HSE06 missed 14 measured band gaps by 0.4 eV on average, nearly always too narrow, and 28 edges of absorption by as much, either way."}, "values": {"band_gap_eV": 5.43, "gap_type": "indirect", "valence_top_at": "K", "conduction_bottom_at": "Γ", "least_direct_gap_eV": 5.74, "least_direct_gap_at": "Γ", "band_gap_with_spin_orbit_eV": 5.43}, "structure": {"cell": {"a": 4.899, "c": 11.703}, "sites": [["Ba", "2a", 0, 0, 0.25], ["As", "4d", "1/3", "2/3", 0], ["O", "12k", 0.3872, 0, 0.0891]], "relaxed_in": "r²SCAN", "starting_structure": "a calculated one from the Open Quantum Materials Database"}, "ground_state": {"method": "r²SCAN", "program": "dft", "energy_above_hull_meV_per_atom": 0, "band_gap_eV": 4.3, "magnetic_order": "none"}, "notes_on_the_results": {"notes": ["Spin–orbit coupling doesn't change the gap in r²SCAN on this structure, and so is taken not to change HSE06's."]}, "run_times": {"this_property": ["HSE06 single point with band energies (18 atoms, 32 k-points, bands at 3 k-points): 19 s on 16 vCPUs (AMD EPYC).", "r²SCAN+SOC single point with band energies (18 atoms, 50 k-points, with a search for the band edges over many further k-points): 10 s on 16 vCPUs (AMD EPYC).", "Together these used 7.7 vCPU-minutes.", "Of these, the runs added for a study of the band edges with spin–orbit coupling (methods run: r²SCAN+SOC) used 2.7 vCPU-minutes.", "A calculation may also rest on runs that weren't added for it."]}}